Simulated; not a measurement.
{"formula": "LiEu4B3N6", "space_group": "Im-3m", "property": "vacancy", "of": {"defect": "B vacancy", "charge": 0}, "method": {"name": "r²SCAN supercell, relaxed in a fixed cell", "program": "dft", "known_error": "In 25 pure metals the vacancy's energy was 0.3 eV from the measured one on average and up to 1.1 eV off; no alloy or metallic compound was checked, and of magnetic compounds only two oxides, whose O vacancies were 0.3 and 0.9 eV too high."}, "notes": ["It is in a ferromagnetic supercell of 56 atoms that repeats every 10.4 Å.", "Without a U, a semilocal functional misjudges the 4f shell of Eu. So a vacancy that changes the number of 4f electrons may be 1 eV or more off, and in an oxide one that adds to them is probably too cheap.", "In the compound the chemical potential of B is at most its element's, and wherever it is lower, the vacancy costs less by as much.", "The remaining notes are on the crystal's structure and ground state.", "r²SCAN can make the volume of a compound of divalent Eu 5% too small.", "r²SCAN can choose the wrong magnetic order in a metal."], "caution": "The crystal's structure or ground state is in some doubt; see the notes after the results.", "values": {"formation_energy_with_its_atom_put_in_its_element_eV": 3.73, "the_same_with_no_atom_moved_eV": 5.09, "element_as": "α-rhombohedral B (space group R-3m)", "change_of_net_moment_muB": -3.0}, "structure": {"cell": {"a": 7.323}, "sites": [["Li", "2a", 0, 0, 0], ["Eu", "8c", 0.25, 0.25, 0.25], ["B", "6b", 0, 0.5, 0.5], ["N", "12e", 0.3163, 0, 0]], "relaxed_in": "r²SCAN", "starting_structure": "a measured one from the Crystallography Open Database"}, "ground_state": {"method": "r²SCAN", "program": "dft", "energy_above_hull_meV_per_atom": 0, "magnetic_order": "ferromagnetic"}, "notes_on_the_results": {"notes": ["Relaxing moves the nearest atoms: 2 N by 0.24 Å outwards.", "A learned potential (PET-OMat) gave DFT its first guess. It also pushed the atoms around this vacancy to look for other minima, and the lowest that it reached in that way led DFT to a higher form. Also relaxed: the same site from a pushed guess, 0.17 eV higher (its largest move is N's 1.13 Å and its shortest new contact is N–N at 1.41 Å). That comparison is only on the relaxation's coarser k-points.", "The remaining notes are on the crystal's structure and ground state.", "r²SCAN puts europium's filled 4f states too high, which often closes a gap, and then makes its magnetic order unreliable. In that functional the crystal's electrons nearly fill whole bands, so the real one may well be a semiconductor."]}, "run_times": {"this_property": ["The learned potential PET-OMat, relaxations of a supercell with a vacancy (55 atoms, 1 defect position): 64 s on 16 vCPUs (AMD EPYC).", "r²SCAN relaxation in a fixed cell, 3 runs (3×3×3 k-mesh, spin-polarised): from 39 s (55 atoms, 6 steps) to 2.2 min (55 atoms, 7 steps) on 16 vCPUs (AMD EPYC), summing to 3.5 min.", "r²SCAN single point, 3 runs (spin-polarised): from 10 s (14 atoms, 864 k-points) to 85 s (55 atoms, 6×6×6 k-mesh) on 16 vCPUs (AMD EPYC), summing to 1.9 min.", "r²SCAN single point (14 atoms, 108 k-points, spin-polarised): 13 s on 4 vCPUs (AMD EPYC).", "Together these used 1.7 vCPU-hours.", "Its runs, timed or not, include those on the perfect crystal, but not any shared ones behind its element's energy."]}}